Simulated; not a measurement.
{"formula": "HgV2Cl4", "space_group": "C2/m", "property": "effective masses", "method": {"name": "r²SCAN+U+rVV10 without spin–orbit coupling or phonons, as the bare bands' conductivity masses, averaged over each edge's carriers at 300 K", "program": "The DFT code and BoltzTraP2 26.3.1"}, "notes": ["The layers lie in the bc plane.", "A carrier's mass is the harmonic mean over directions.", "The distance to the next band is the least at one k-point, among the states within 0.1 eV of the edge.", "Spin–orbit coupling on its heavy atoms can change the masses markedly.", "The moments are held in their order, which a real crystal may have lost at 300 K. Another order, even of nearly the same energy, can halve or double a heavy mass.", "Values are capped at 50 mₑ. A heavier mass is only rough, and the interpolation's noise can make it far too light.", "These masses can depend strongly on the U, and with the same U two codes differed by a quarter in one of our tests. Real carriers in such a crystal may hop as small polarons, which are left out.", "The remaining notes are on the crystal's structure and ground state.", "A non-collinear magnetic order, of which none was calculated, may be lower.", "In our tests on five chlorides and bromides, the gap in r²SCAN with a U was up to 1.5 eV too narrow.", "r²SCAN+U+rVV10 can choose the wrong magnetic order, or give one to a crystal that really has none."], "caution": "Some of these results are doubtful; see the notes after them.", "values": {"electron_mass_mₑ": 4.6, "electron_masses_by_direction_mₑ": {"along b": 2.3, "at 5° from a": 6.9, "at 5° from the normal to the ab plane": 13}, "electron_mass_within_layers_mₑ": 3.9, "electron_density_of_states_mass_mₑ": 8.4, "effective_density_of_conduction_states_at_300_K_per_cm3": 6.1e+20, "distance_to_the_next_conduction_band_of_its_spin_eV": 0.01, "hole_mass_mₑ": 0.82, "hole_masses_by_direction_mₑ": {"along b": 0.27, "at 26° from [101]": "over 50", "at 27° from c": "over 50"}, "hole_mass_within_layers_mₑ": 0.55, "hole_density_of_states_mass_mₑ": 5.8, "effective_density_of_valence_states_at_300_K_per_cm3": 3.5e+20, "distance_to_the_next_valence_band_of_its_spin_eV": 0.34}, "structure": {"cell": {"a": 18.851, "b": 3.536, "c": 6.236, "beta": 108.73}, "sites": [["Hg", "2a", 0, 0, 0], ["V", "4i", 0.2496, 0, 0.2495], ["Cl", "4i", 0.1716, 0, 0.8419], ["Cl", "4i", 0.3283, 0, 0.6558]], "relaxed_in": "r²SCAN+U+rVV10 (U = 1 eV on V)", "starting_structure": "a calculated one from the Alexandria database"}, "ground_state": {"method": "r²SCAN+U+rVV10", "program": "dft", "energy_above_hull_meV_per_atom": 82, "magnetic_order": "antiferromagnetic"}, "notes_on_the_results": {"notes": ["Holes: 0.27 mₑ along b, 260 at 26° from [101] and 760 at 27° from c, with a harmonic mean of 0.82. Within the layers the mass runs from 0.27 mₑ along b to 550 along c, with a harmonic mean of 0.55. Their density-of-states mass, with all bands and valleys, is 5.83 mₑ. At the edge's own wavevector, the next band of its spin lies 0.44 eV lower. Among the states within 0.1 eV of the edge, that vertical distance falls to about 0.34 eV.", "The magnetic cell is twice as large as the crystal's primitive cell. That folds the bands, so the next band can be the same one, brought from another wavevector.", "The remaining notes are on the crystal's structure and ground state.", "In its magnetic order, a distortion strains the crystal by up to 0.6% and shifts atoms by up to 0.05 Å, which is averaged out in the structure that is given."], "on_the_method": {"known_error": "We have no test on magnets or on bands as narrow as its electrons', whose masses depend strongly on the functional and the U, and whose real carriers often hop as small polarons."}}, "run_times": {"this_property": ["r²SCAN+U+rVV10 single point with band energies, 5 runs (14 atoms, 120 k-points, spin-polarised): from 16 s (bands at 74 k-points) to 94 s (bands at 295 k-points) on 16 vCPUs, summing to 4.4 min.", "BoltzTraP2, band interpolation and Boltzmann transport (14 atoms, 14 bands, 599 irreducible k-points): 8 s on 4 vCPUs (AMD EPYC).", "Together these used 71 vCPU-minutes."]}}